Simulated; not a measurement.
{"formula": "Ti2SnC", "space_group": "P6_3/mmc", "property": "the elastic constants, and the bulk, shear and Young's moduli", "method": {"name": "small strains, starting from the crystal as relaxed in LAK", "program": "VASP 6.6.1", "run_in": "LAK", "as_run": ["VASP strained the relaxed crystal, in LAK."], "in_general": "The cell is strained slightly along each independent direction, its atoms are relaxed, and the elastic constants are read from the stresses, in the ground state's own method and magnetic order. The moduli are Hill's means for a dense polycrystal at 0 K. They say how a perfect crystal gives at first, and nothing of when it yields or breaks. Our DFT code, VASP or ABINIT gives the forces and stresses, and our own scripts fit the constants to them. Outside our DFT code they also relax the atoms, and they correct VASP's stress for its cutoff."}, "notes": ["VASP strained the relaxed crystal, in LAK."], "values": {"bulk_modulus_in_GPa": 141, "shear_modulus_in_GPa": 99, "Young's_modulus_in_GPa": 240}, "structure": {"cell": {"a": 3.193, "c": 13.85}, "sites": [["Ti", "4f", "1/3", "2/3", 0.5807], ["Sn", "2c", "1/3", "2/3", 0.25], ["C", "2a", 0, 0, 0]], "relaxed_in": "LAK", "starting_structure": "a calculated one from the Materials Project"}, "notes_on_the_results": {"notes": ["Elastic constants in GPa (atoms relaxed under strains of about 2%, x along a and y in the plane of a and b): C₁₁ = 271, C₁₂ = 82.1, C₁₃ = 71.2, C₃₃ = 275, C₄₄ = 101.", "A polycrystal, by Hill's mean: bulk modulus 141 GPa, shear modulus 98.6 GPa, Young's modulus 240 GPa, Poisson's ratio 0.22."]}, "run_times": {"this_calculation": ["The learned potential PET-OMat, finite-difference Hessian to precondition DFT's relaxation, 4 runs (8 atoms): 10 s each on 4 vCPUs (AMD EPYC), summing to 40 s.", "VASP, LAK relaxation in a fixed cell for the elastic constants, 2 runs (8 atoms, 2,205 k-points, 3 steps): 9.6 to 13 min each on 16 vCPUs (AMD EPYC).", "VASP, LAK relaxation in a fixed cell for the elastic constants, 2 runs (8 atoms, 2,205 k-points): 25 min (3 steps) and 35 min (5 steps) on 32 vCPUs.", "Together these used 38 vCPU-hours."]}}